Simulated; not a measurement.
{"property": "energy of a planar fault in a random alloy", "host": "AlAs", "host_structure": "zinc-blende", "alloy": "Al(1−x)In(x)As at x = 0.25", "fault": "intrinsic stacking fault on (1 1 1)", "series": ["The intrinsic stacking fault on (1 1 1) in zinc-blende Al(1−x)In(x)As"], "definition": "The energy is the excess over the same cell before it slips, for each unit of area. It's the mean over six planes, each slipped in turn in its three directions, with no atoms changing places, and so with no segregation. The alloy is taken as random, in the host's structure, and needn't be stable so.", "method": "r²SCAN, with plane waves and PAW, in a leaning periodic cell of 144 atoms with no vacuum, and one fault in its 20 Å. The cell is a special quasirandom one of our own making, with as many guests in each plane, annealed so that their pairs, and the changes in those on slipping, are near a random alloy's. Its volume and atoms were relaxed. After each slip the atoms and the cell's height relaxed again. The plane waves faded out smoothly about a cutoff of 390 eV, with Gaussian smearing of 0.02 eV, and energies are taken to zero width. It was relaxed on 2×2×1 k-points, and its energy is on 3×3×1. The DFT code's search for lower electronic states ran on each final structure, and included magnetic ones. HSE06 and PBEsol repeated every slip as single points on r²SCAN's structures, at 300 and 300 eV. The structures were scaled by 0.999 for PBEsol, which brings the pure host to that functional's own volume. HSE06 took the coarser mesh, and its energies add r²SCAN's change from that to the finer one. There is no spin–orbit coupling, and no vibration or temperature. r²SCAN took 3 such cells, from different seeds, and the energy is their mean. The other methods took the first alone, and add r²SCAN's change from that to the mean. The details below are the first's.", "known_errors": "The changes from the pure host missed their check against six measured alloys, of Cu, Ag, Ni and Ge. All fell, as measured, but five fell too far, and the median error was 91% (19 mJ/m²). In Cu that can take the energy below zero, where the measured ones stay positive. The one semiconductor was GeSi, whose measured change is within its own error. Real alloys needn't be random. Denser k-meshes moved three metallic alloys' energies by about 2 mJ/m² or less, which is up to a third of a small one. Six pure metals in this short cell were within 3 mJ/m² of their own records, which is 16% for Ag. Dilute cells from different seeds can be alike, and then understate the error.", "fault_energy_mJ_per_m2": {"r2SCAN": 25.2, "HSE06": 22.1, "PBEsol": 19.6}, "agreement": "The methods agree on the sign. They span 5.6, or 25% of their mean size.", "by_cell_r2SCAN_mJ_per_m2": [24.4, 25.6, 25.4], "by_slip_mJ_per_m2": {"r2SCAN": [21.7, 22.6, 26.9, 24.6, 23.4, 21.6, 29.9, 21.2, 25.2, 25.9, 24.9, 24.7, 26.0, 22.3, 26.6, 19.3, 28.3, 24.9], "HSE06": [18.8, 19.5, 23.8, 21.6, 20.3, 18.5, 26.6, 18.2, 22.1, 22.7, 21.7, 21.5, 22.8, 19.3, 23.4, 16.3, 25.2, 21.8], "PBEsol": [16.4, 17.1, 20.8, 18.9, 18.1, 16.4, 23.5, 16.1, 19.6, 20.2, 19.6, 19.1, 20.2, 17.0, 20.8, 14.4, 22.1, 19.2]}, "standard_deviation_of_single_slips_r2SCAN_mJ_per_m2": 2.7, "at_the_fault_r2SCAN": {"on_the_coarser_mesh_mJ_per_m2": 24.4, "expansion_along_the_normal_ang": 0.024, "bonds_across_a_plane": {"Al–As": {"count": 27.0, "mean_ang": 2.469}, "As–In": {"count": 9.0, "mean_ang": 2.623}}}, "before_the_slip_r2SCAN": {"a_ang": 5.782, "a_over_the_host's": 1.0181, "bonds_in_the_cell": {"Al–As": {"count": 216.0, "mean_ang": 2.468}, "As–In": {"count": 72.0, "mean_ang": 2.618}}, "mean_bader_charges_e": {"Al": 2.1, "In": 0.85, "As": -1.79}, "cell_ang": [[12.265, -7.081, 0.0], [0.0, 14.162, 0.0], [0.0, 0.0, 20.029]], "atoms_ang": ["Al 1.988 1.198 0.393", "Al 4.058 4.759 0.441", "In 6.082 1.194 0.464", "Al 8.198 4.831 0.411", "In 10.292 1.182 0.377", "Al -0.024 11.848 0.381", "Al 2.085 8.213 0.393", "In 4.036 -2.405 0.451", "Al 6.151 8.223 0.437", "Al 8.229 -2.423 0.470", "Al 10.198 -5.889 0.395", "Al 0.026 4.707 0.390", "As 2.120 1.123 2.853", "As 4.081 4.698 2.923", "As 6.015 1.095 3.070", "As 8.179 4.868 2.873", "As 10.255 1.065 2.969", "As 0.005 11.938 2.852", "As 2.184 8.200 2.868", "As 4.058 -2.392 3.069", "As 6.121 8.271 2.914", "As 8.168 -2.365 2.946", "As 10.096 -5.921 2.867", "As 0.028 4.836 2.855", "Al 4.041 2.351 3.757", "Al 6.101 5.932 3.696", "In 8.172 2.396 3.746", "Al 10.227 5.938 3.730", "In 0.074 9.474 3.782", "Al 2.043 -1.160 3.774", "Al 4.113 9.421 3.776", "Al 6.106 -1.241 3.809", "Al 8.133 -4.709 3.730", "Al 10.232 -1.243 3.753", "In -0.013 2.364 3.744", "Al 2.075 5.901 3.756", "As 3.950 2.283 6.217", "As 6.024 5.980 6.141", "As 8.309 2.428 6.335", "As 10.334 5.851 6.205", "As 0.046 9.440 6.404", "As 2.015 -1.178 6.255", "As 4.067 9.456 6.256", "As 6.021 -1.233 6.267", "As 8.157 -4.585 6.193", "As 10.354 -1.272 6.211", "As -0.027 2.328 6.373", "As 2.045 5.891 6.251", "Al 0.011 -0.024 7.114", "Al 2.008 3.532 7.064", "Al 4.033 -0.025 7.098", "In 6.085 3.549 7.092", "In 8.212 -0.058 7.127", "Al 10.296 3.566 7.153", "Al 0.023 7.066 7.067", "Al 2.060 10.657 7.095", "Al 4.055 7.122 7.035", "Al 6.101 -3.548 7.096", "In 8.193 7.106 7.092", "Al 10.211 -3.564 7.086", "As -0.034 -0.020 9.591", "As 2.061 3.427 9.504", "As 4.108 0.008 9.595", "As 6.271 3.478 9.694", "As 8.189 -0.048 9.751", "As 10.226 3.550 9.626", "As -0.114 7.120 9.515", "As 2.036 10.793 9.550", "As 4.203 7.167 9.485", "As 6.131 -3.531 9.580", "As 8.175 7.061 9.727", "As 10.079 -3.649 9.545", "Al 2.022 1.129 10.366", "In 4.121 4.738 10.450", "Al 6.157 1.154 10.433", "Al 8.225 4.721 10.493", "Al 10.200 1.199 10.454", "Al -0.031 11.816 10.427", "In 2.036 8.316 10.420", "Al 4.102 -2.348 10.374", "Al 6.163 8.308 10.443", "Al 8.166 -2.409 10.448", "Al 10.218 -5.937 10.448", "In -0.047 4.668 10.432", "As 1.928 1.236 12.819", "As 4.096 4.917 13.051", "As 6.240 1.255 12.873", "As 8.170 4.753 12.964", "As 10.241 1.145 12.935", "As -0.152 11.708 12.890", "As 2.006 8.263 13.053", "As 4.067 -2.503 12.821", "As 6.149 8.309 12.928", "As 8.337 -2.461 12.907", "As 10.252 -5.926 12.927", "As 0.048 4.713 13.056", "In 4.068 2.407 13.769", "Al 6.172 5.991 13.771", "Al 8.246 2.398 13.728", "Al 10.201 5.906 13.770", "Al -0.042 9.419 13.795", "In 1.984 -1.215 13.758", "Al 4.074 9.392 13.773", "In 6.165 -1.222 13.708", "Al 8.234 -4.765 13.744", "Al 10.278 -1.201 13.765", "Al -0.027 2.362 13.798", "Al 2.036 5.937 13.856", "As 3.972 2.317 16.376", "As 6.150 6.093 16.228", "As 8.289 2.449 16.184", "As 10.238 5.926 16.254", "As -0.035 9.424 16.273", "As 1.979 -1.221 16.388", "As 3.956 9.393 16.243", "As 5.992 -1.126 16.301", "As 8.320 -4.755 16.209", "As 10.359 -1.262 16.228", "As 0.028 2.328 16.284", "As 2.076 5.873 16.316", "Al -0.025 0.007 17.133", "Al 2.003 3.541 17.153", "Al 3.983 -0.009 17.124", "In 6.132 3.616 17.108", "In 8.215 -0.010 17.072", "Al 10.257 3.599 17.085", "Al 0.056 7.067 17.075", "Al 1.976 10.581 17.111", "Al 4.076 7.093 17.111", "In 6.139 -3.599 17.115", "Al 8.222 7.112 17.089", "Al 10.287 -3.568 17.106", "As -0.037 0.031 19.609", "As 2.052 3.544 19.632", "As 3.944 0.036 19.550", "As 6.147 3.699 19.727", "As 8.170 -0.131 19.666", "As 10.195 3.677 19.560", "As 0.141 6.996 19.529", "As 1.898 10.522 19.578", "As 4.123 7.089 19.597", "As 6.233 -3.620 19.724", "As 8.184 7.131 19.566", "As 10.257 -3.547 19.606"]}, "run_times": ["r²SCAN relaxation of the perfect crystal, in the DFT code (2 atoms): 7 s on 8 vCPUs (AMD EPYC).", "r²SCAN relaxation and single point of the perfect alloy, in the DFT code, 3 runs (144 atoms): 578 to 1,686 s each on 16 vCPUs (AMD EPYC, Intel Xeon).", "r²SCAN relaxation and single point of the alloy, slipped on one plane, in the DFT code, 54 runs (144 atoms): 346 to 2,755 s each on 16 vCPUs (AMD EPYC, AMD EPYC 9755, Intel Xeon).", "HSE06 single points on r²SCAN's structures, in the DFT code (144 atoms): 225 s on one H100.", "PBEsol search for the perfect crystal's volume, in the DFT code (2 atoms): 4 s on 8 vCPUs (AMD EPYC).", "PBEsol single points on r²SCAN's structures, in the DFT code, 19 runs (144 atoms): 91 to 405 s each on 16 vCPUs (AMD EPYC, AMD EPYC 9755, Intel Xeon)."]}